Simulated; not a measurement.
{"formula": "LaB12H12", "space_group": "P31c", "property": "electric field gradients and quadrupole couplings", "method": {"name": "r²SCAN", "program": "dft", "known_error": "In our tests on 74 crystals, none a known magnet or with a U, 83 quadrupole couplings lay typically 10% from the measured ones, but small ones can be far off, and in four salts with nearly degenerate d orbitals Fe's Mössbauer splittings were mostly 1.6 to 3 times too large."}, "notes": ["The gradients are for atoms at rest. Vzz is the tensor's principal value of largest size. A coupling is the size of eQVzz/h, for the isotope's tabulated quadrupole moment Q (Stone, IAEA, INDC(NDS)-0833, 2021). A site's number counts its element's sites in the structure's order.", "The gradients are those of the magnetic state, whose order, uneven filling of the orbitals or slight distortion can give a site a gradient or an asymmetry that the structure's symmetry forbids. Where it makes a site's atoms differ, the largest is given. An NQR line leaves out the hyperfine field of that order, which would split it.", "Our tests had no ²H.", "The remaining notes are on the crystal's structure and ground state.", "r²SCAN can choose the wrong magnetic order, or give one to a crystal that really has none."], "caution": "The crystal's structure or ground state is in some doubt; see the notes after the results.", "structure": {"cell": {"a": 7.109, "c": 11.198}, "sites": [["La", "2b", "1/3", "2/3", -0.0167], ["B", "6c", 0.0775, 0.4681, 0.3441], ["B", "6c", 0.1331, 0.723, 0.4013], ["B", "6c", 0.1742, 0.5414, 0.492], ["B", "6c", 0.2112, 0.7037, 0.2528], ["H", "6c", 0.0078, 0.7718, 0.9226], ["H", "6c", 0.0651, 0.4535, 0.578], ["H", "6c", 0.1225, 0.7313, 0.169], ["H", "6c", 0.1044, 0.4347, 0.8174]], "relaxed_in": "r²SCAN", "starting_structure": "a guess, made by putting other elements into another crystal's structure, and relaxing or resizing it with learned potentials"}, "values": {"sites": {"La": {"Vzz_1e21_V_per_m2": -8.37, "asymmetry": 0.0, "isotope": "139La", "quadrupole_coupling_size_MHz": 41.7, "highest_NQR_line_MHz": 8.94}, "B1": {"Vzz_1e21_V_per_m2": -0.64, "asymmetry": 0.25, "Vzz_axis": "towards a neighbouring H", "isotope": "11B", "quadrupole_coupling_size_MHz": 0.632, "highest_NQR_line_MHz": 0.319}, "B2": {"Vzz_1e21_V_per_m2": -0.79, "asymmetry": 0.22, "Vzz_axis": "towards a neighbouring H", "isotope": "11B", "quadrupole_coupling_size_MHz": 0.776, "highest_NQR_line_MHz": 0.391}, "B3": {"Vzz_1e21_V_per_m2": -0.77, "asymmetry": 0.17, "Vzz_axis": "towards a neighbouring H", "isotope": "11B", "quadrupole_coupling_size_MHz": 0.759, "highest_NQR_line_MHz": 0.381}, "B4": {"Vzz_1e21_V_per_m2": -0.68, "asymmetry": 0.03, "Vzz_axis": "towards a neighbouring H", "isotope": "11B", "quadrupole_coupling_size_MHz": 0.667, "highest_NQR_line_MHz": 0.334}, "H1": {"Vzz_1e21_V_per_m2": 1.93, "asymmetry": 0.06, "isotope": "2H", "quadrupole_coupling_size_MHz": 0.133, "highest_NQR_line_MHz": 0.102}, "H2": {"Vzz_1e21_V_per_m2": 1.94, "asymmetry": 0.08, "isotope": "2H", "quadrupole_coupling_size_MHz": 0.134, "highest_NQR_line_MHz": 0.103}, "H3": {"Vzz_1e21_V_per_m2": 1.93, "asymmetry": 0.08, "isotope": "2H", "quadrupole_coupling_size_MHz": 0.133, "highest_NQR_line_MHz": 0.103}, "H4": {"Vzz_1e21_V_per_m2": 1.83, "asymmetry": 0.16, "isotope": "2H", "quadrupole_coupling_size_MHz": 0.126, "highest_NQR_line_MHz": 0.1}}}, "ground_state": {"method": "r²SCAN", "program": "dft", "energy_above_hull_meV_per_atom": 0, "magnetic_order": "ferromagnetic", "kind_of_order_is_decided_in_this_method": false}, "notes_on_the_results": {"notes": ["By Löwdin's projections, B2's p orbital along the axis of Vzz holds 0.95 electrons, and the two across it 0.74 each on average; B3's p orbital along the axis of Vzz holds 0.94 electrons, and the two across it 0.74 each on average; B4's p orbital along the axis of Vzz holds 0.94 electrons, and the two across it 0.75 each on average. These counts move charge from anions to cations, so they compare only between sites with like neighbours, and to about 0.03 electron. In our tests such counts followed large changes of a gradient, but not always those of about 10%.", "The remaining notes are on the crystal's structure and ground state.", "The magnetic order is undecided, since the lowest states are too close to rank with confidence.", "In r²SCAN, a gap as narrow as this crystal's is often half the real one, or less."]}, "run_times": {"this_property": ["r²SCAN single point with electric field gradients, 2 runs (50 atoms, spin-polarised): 35 s (144 k-points) and 1.7 min (320 k-points) on 16 vCPUs.", "r²SCAN single point (50 atoms, 192 k-points, spin-polarised): 2.5 min on 16 vCPUs (Intel Xeon).", "Together these used 76 vCPU-minutes."]}}